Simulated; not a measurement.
{"formula": "Mn2GeSe4", "space_group": "Pnma", "property": "phonon spectrum", "method": {"name": "harmonic phonons by finite displacements in r²SCAN", "program": "The DFT code for the forces and phonopy 4.13 for the interpolation, with our own scripts for the force constants and sums", "known_error": "In our tests of r²SCAN on magnetic insulators, mostly with a U, the highest optical frequency at Γ, without any longitudinal shift, was typically 1% from the measured one and at worst 35% (17 crystals), and the entropy, which lacks the spins' part, up to 22% too low (4)."}, "notes": ["The force constants are from frozen waves at 8 distinct wavevectors, on a superlattice that is at least 12 Å across.", "The LO–TO splitting is from Born charges and ε∞ found by perturbation theory with PBEsol+U, on the crystal as relaxed in PBEsol+U, with a U of 3.9 eV on Mn, so the longitudinal modes and the highest frequency are less sure than the rest.", "The optical frequencies at Γ are without the shift of the longitudinal modes.", "The sums over the modes are given whether or not the crystal survives to each temperature, and leave out anharmonicity, thermal expansion and the spins' part.", "An instability between the calculated wavevectors could be missed, as could a weak one to a uniform strain.", "The Debye temperature is that of a Debye spectrum with the same mean frequency, and can lie far from the usual one, which rests on the sound waves.", "The dispersion's lines are in the reciprocal axes of the conventional cell, and run from Γ up to the wave that doubles the primitive cell. A point with * is interpolated, which is least sure for the lowest branches, and can make a real mode imaginary. At ζ = 0 the longitudinal modes have their shift for that direction.", "Wavevectors q are in the reciprocal axes of the conventional cell.", "The remaining notes are on the crystal's structure and ground state.", "A non-collinear magnetic order, of which none was calculated, may be lower.", "r²SCAN can choose the wrong magnetic order, or give one to a crystal that really has none."], "caution": "The crystal's structure or ground state is in some doubt; see the notes after the results.", "structure": {"cell": {"a": 13.373, "b": 7.771, "c": 6.324}, "sites": [["Mn", "4a", 0, 0, 0], ["Mn", "4c", 0.2309, 0.25, 0.4962], ["Ge", "4c", 0.4119, 0.25, 0.9121], ["Se", "4c", 0.0732, 0.25, 0.7472], ["Se", "4c", 0.4074, 0.25, 0.2823], ["Se", "8d", 0.1686, 0.5128, 0.2458]], "relaxed_in": "r²SCAN", "starting_structure": "a measured one from the Crystallography Open Database"}, "values": {"has_imaginary_modes": false, "highest_frequency_cm-1": 303, "optical_frequencies_at_gamma_cm-1": [39, 44, 50, 55, 56, 57, 64, 70, 70, 72, 73, 74, 76, 77, 82, 85, 87, 88, 90, 90, 93, 94, 95, 99, 102, 104, 104, 108, 108, 110, 114, 116, 120, 120, 125, 126, 131, 134, 135, 135, 145, 146, 147, 147, 150, 150, 151, 151, 154, 159, 159, 160, 161, 162, 170, 172, 172, 174, 174, 175, 183, 185, 188, 194, 197, 205, 208, 210, 214, 258, 259, 259, 262, 264, 268, 272, 284, 290, 290, 292, 296], "highest_longitudinal_frequency_at_gamma_cm-1": 303, "frequencies_at_zone_boundary_cm-1": {"q = (1/2, 0, 0)": [25, 25, 25, 25, 47, 47, 54, 54, 63, 63, 66, 66, 72, 72, 76, 76, 81, 81, 85, 85, 88, 88, 92, 92, 94, 94, 96, 96, 106, 106, 107, 107, 115, 115, 116, 116, 125, 125, 134, 134, 137, 137, 137, 137, 145, 145, 150, 150, 151, 151, 152, 152, 162, 162, 162, 162, 165, 165, 174, 174, 175, 175, 185, 185, 190, 190, 194, 194, 207, 207, 213, 213, 258, 258, 260, 260, 266, 266, 284, 284, 290, 290, 294, 294], "q = (1/2, 0, 1/2)": [42, 42, 55, 55, 56, 56, 60, 60, 62, 62, 63, 63, 63, 63, 81, 81, 82, 82, 88, 88, 88, 88, 91, 91, 100, 100, 106, 106, 109, 109, 114, 114, 114, 114, 118, 118, 121, 121, 124, 124, 131, 131, 134, 134, 142, 142, 144, 144, 147, 147, 154, 154, 157, 157, 161, 161, 162, 162, 168, 168, 179, 179, 180, 180, 185, 185, 194, 194, 218, 218, 219, 219, 260, 260, 265, 265, 266, 266, 273, 273, 295, 295, 301, 301], "q = (0, 0, 1/2)": [43, 43, 51, 51, 51, 51, 58, 58, 63, 63, 65, 65, 68, 68, 78, 78, 78, 78, 89, 89, 91, 91, 96, 96, 97, 97, 105, 105, 113, 113, 113, 113, 115, 115, 116, 116, 120, 120, 126, 126, 130, 130, 134, 134, 140, 140, 145, 145, 148, 148, 153, 153, 155, 155, 162, 162, 163, 163, 169, 169, 176, 176, 180, 180, 184, 184, 197, 197, 218, 218, 219, 219, 260, 260, 264, 264, 266, 266, 274, 274, 294, 294, 302, 302], "q = (0, 1/2, 0)": [43, 43, 44, 44, 54, 54, 55, 55, 62, 62, 70, 70, 74, 74, 79, 79, 82, 82, 88, 88, 92, 92, 98, 98, 99, 99, 104, 104, 107, 107, 109, 109, 117, 117, 121, 121, 123, 123, 123, 123, 130, 130, 139, 139, 142, 142, 144, 144, 148, 148, 154, 154, 154, 154, 160, 160, 167, 167, 167, 167, 180, 180, 185, 185, 189, 189, 193, 193, 207, 207, 210, 210, 260, 260, 261, 261, 275, 275, 277, 277, 290, 290, 291, 291], "q = (1/2, 1/2, 0)": [44, 44, 44, 44, 49, 49, 49, 49, 71, 71, 71, 71, 78, 78, 78, 78, 81, 81, 81, 81, 94, 94, 94, 94, 104, 104, 104, 104, 109, 109, 109, 109, 118, 118, 118, 118, 123, 123, 123, 123, 135, 135, 135, 135, 142, 142, 142, 142, 152, 152, 152, 152, 160, 160, 160, 160, 164, 164, 164, 164, 182, 182, 182, 182, 192, 192, 192, 192, 209, 209, 209, 209, 260, 260, 260, 260, 276, 276, 276, 276, 290, 290, 290, 290], "q = (1/2, 1/2, 1/2)": [53, 53, 53, 53, 64, 64, 64, 64, 69, 69, 69, 69, 74, 74, 74, 74, 81, 81, 81, 81, 85, 85, 85, 85, 103, 103, 103, 103, 115, 115, 115, 115, 117, 117, 117, 117, 128, 128, 128, 128, 135, 135, 135, 135, 141, 141, 141, 141, 150, 150, 150, 150, 157, 157, 157, 157, 162, 162, 162, 162, 177, 177, 177, 177, 188, 188, 188, 188, 217, 217, 217, 217, 266, 266, 266, 266, 269, 269, 269, 269, 295, 295, 295, 295], "q = (0, 1/2, 1/2)": [57, 57, 58, 58, 61, 61, 64, 64, 67, 67, 68, 68, 71, 71, 78, 78, 79, 79, 81, 81, 84, 84, 88, 88, 99, 99, 108, 108, 110, 110, 115, 115, 118, 118, 120, 120, 126, 126, 127, 127, 134, 134, 136, 136, 141, 141, 143, 143, 146, 146, 155, 155, 156, 156, 157, 157, 160, 160, 168, 168, 172, 172, 180, 180, 185, 185, 189, 189, 216, 216, 218, 218, 264, 264, 268, 268, 268, 268, 270, 270, 293, 293, 296, 296]}, "dispersion_cm-1": {"(ζ, 0, 0)": {"ζ = 0": [0, 0, 0, 38, 44, 50, 55, 56, 57, 64, 70, 70, 72, 73, 74, 76, 77, 83, 85, 87, 88, 90, 92, 93, 94, 95, 99, 102, 104, 104, 108, 108, 110, 114, 116, 120, 120, 125, 126, 131, 134, 135, 141, 145, 146, 147, 147, 150, 150, 151, 151, 154, 159, 160, 161, 162, 164, 172, 172, 174, 174, 175, 179, 185, 188, 193, 194, 198, 205, 208, 212, 214, 258, 259, 259, 262, 264, 268, 283, 284, 290, 291, 292, 296], "ζ = 1/4*": [12, 13, 24, 34, 37, 51, 55, 59, 64, 65, 65, 68, 69, 72, 74, 78, 78, 83, 85, 86, 90, 90, 91, 91, 91, 94, 97, 102, 104, 105, 107, 108, 112, 112, 118, 119, 123, 126, 129, 132, 133, 135, 141, 143, 145, 145, 149, 150, 150, 151, 152, 154, 161, 161, 161, 162, 164, 167, 173, 174, 174, 178, 180, 185, 188, 193, 194, 196, 206, 208, 212, 214, 258, 259, 259, 261, 265, 268, 283, 284, 290, 290, 293, 295], "ζ = 1/2": [25, 25, 25, 25, 47, 47, 54, 54, 63, 63, 66, 66, 72, 72, 76, 76, 81, 81, 85, 85, 88, 88, 92, 92, 94, 94, 96, 96, 106, 106, 107, 107, 115, 115, 116, 116, 125, 125, 134, 134, 137, 137, 137, 137, 145, 145, 150, 150, 151, 151, 152, 152, 162, 162, 162, 162, 165, 165, 174, 174, 175, 175, 185, 185, 190, 190, 194, 194, 207, 207, 213, 213, 258, 258, 260, 260, 266, 266, 284, 284, 290, 290, 294, 294]}, "(0, ζ, 0)": {"ζ = 0": [0, 0, 0, 38, 44, 50, 56, 56, 57, 64, 70, 70, 72, 73, 74, 76, 80, 83, 85, 87, 88, 90, 90, 93, 94, 95, 99, 102, 104, 104, 108, 108, 110, 114, 116, 120, 120, 125, 130, 131, 134, 135, 135, 145, 146, 147, 147, 150, 151, 151, 154, 158, 159, 159, 160, 161, 164, 170, 172, 172, 174, 175, 183, 185, 188, 192, 194, 197, 205, 208, 210, 214, 258, 259, 262, 264, 268, 272, 274, 284, 290, 291, 292, 296], "ζ = 1/4*": [22, 22, 41, 47, 47, 53, 55, 58, 61, 62, 69, 69, 70, 74, 75, 79, 80, 84, 84, 85, 88, 91, 94, 97, 98, 98, 101, 104, 104, 105, 111, 113, 114, 114, 115, 117, 121, 123, 126, 129, 134, 136, 136, 140, 145, 145, 145, 147, 148, 152, 154, 155, 155, 160, 161, 162, 164, 169, 170, 170, 176, 181, 185, 185, 185, 192, 193, 195, 206, 208, 209, 213, 259, 259, 260, 263, 272, 273, 274, 281, 289, 290, 291, 294], "ζ = 1/2": [43, 43, 44, 44, 54, 54, 55, 55, 62, 62, 70, 70, 74, 74, 79, 79, 82, 82, 88, 88, 92, 92, 98, 98, 99, 99, 104, 104, 107, 107, 109, 109, 117, 117, 121, 121, 123, 123, 123, 123, 130, 130, 139, 139, 142, 142, 144, 144, 148, 148, 154, 154, 154, 154, 160, 160, 167, 167, 167, 167, 180, 180, 185, 185, 189, 189, 193, 193, 207, 207, 210, 210, 260, 260, 261, 261, 275, 275, 277, 277, 290, 290, 291, 291]}, "(0, 0, ζ)": {"ζ = 0": [0, 0, 0, 38, 44, 50, 55, 56, 57, 64, 70, 70, 72, 73, 74, 76, 77, 83, 85, 87, 88, 90, 90, 93, 94, 95, 99, 102, 104, 104, 108, 108, 110, 114, 116, 120, 120, 125, 126, 131, 135, 135, 135, 146, 147, 147, 150, 150, 150, 151, 151, 154, 159, 160, 161, 162, 165, 170, 172, 173, 174, 174, 181, 183, 185, 188, 197, 201, 205, 208, 210, 223, 258, 259, 259, 262, 264, 268, 272, 285, 290, 292, 296, 303], "ζ = 1/4*": [26, 27, 41, 53, 54, 54, 55, 56, 61, 61, 64, 68, 71, 72, 73, 73, 80, 84, 88, 88, 88, 91, 91, 92, 96, 97, 98, 101, 104, 105, 108, 109, 112, 115, 117, 118, 119, 128, 129, 129, 132, 137, 137, 137, 145, 145, 146, 147, 149, 150, 152, 158, 159, 160, 161, 162, 164, 166, 169, 171, 173, 176, 177, 177, 187, 190, 194, 196, 212, 215, 216, 222, 259, 261, 262, 263, 264, 268, 272, 280, 292, 293, 300, 303], "ζ = 1/2": [43, 43, 51, 51, 51, 51, 58, 58, 63, 63, 65, 65, 68, 68, 78, 78, 78, 78, 89, 89, 91, 91, 96, 96, 97, 97, 105, 105, 113, 113, 113, 113, 115, 115, 116, 116, 120, 120, 126, 126, 130, 130, 134, 134, 140, 140, 145, 145, 148, 148, 153, 153, 155, 155, 162, 162, 163, 163, 169, 169, 176, 176, 180, 180, 184, 184, 197, 197, 218, 218, 219, 219, 260, 260, 264, 264, 266, 266, 274, 274, 294, 294, 302, 302]}}, "density_of_states": {"bin_width_cm-1": 20, "percent_of_modes": [0, 1, 7, 11, 11, 12, 10, 13, 10, 6, 5, 0, 1, 8, 5, 0]}, "mean_frequency_cm-1": 144, "mean_frequency_by_element_cm-1": {"Mn": 128, "Ge": 199, "Se": 139}, "debye_temperature_of_the_mean_frequency_K": 277, "widest_gap_cm-1": 35, "branch_groups": [{"branches": 72, "range_cm-1": [0, 223], "kinetic_energy_percent": {"Se": 60, "Mn": 33}}, {"branches": 12, "range_cm-1": [258, 303], "kinetic_energy_percent": {"Ge": 58, "Se": 40}}], "zero_point_energy_meV_per_atom": 26.9, "vibrational_free_energy_meV_per_atom": {"50 K": 26, "100 K": 21, "200 K": -2, "298 K": -36, "600 K": -183, "1000 K": -438}, "vibrational_entropy_J_per_K_mol_atoms": {"50 K": 5.0, "100 K": 14.3, "200 K": 28.4, "298 K": 37.7, "600 K": 54.7, "1000 K": 67.3}, "isochoric_heat_capacity_J_per_K_mol_atoms": {"50 K": 9.3, "100 K": 17.5, "200 K": 22.5, "298 K": 23.8, "600 K": 24.6, "1000 K": 24.8}, "isochoric_specific_heat_at_298_K_J_per_g_K": 0.334, "mean_on_site_force_constant_N_per_m": {"Mn": 61, "Ge": 208, "Se": 109}, "rms_displacement_along_one_axis_at_298_K_Å": {"Mn": 0.124, "Ge": 0.097, "Se": 0.104}, "rms_displacement_along_one_axis_at_0_K_Å": {"Mn": 0.054, "Ge": 0.042, "Se": 0.044}, "rms_displacement_by_axis_at_298_K_Å": {"Mn": {"a": 0.125, "b": 0.127, "c": 0.121}, "Ge": {"a": 0.102, "b": 0.104, "c": 0.085}, "Se": {"a": 0.105, "b": 0.108, "c": 0.097}}}, "ground_state": {"method": "r²SCAN", "program": "dft", "energy_above_hull_meV_per_atom": 6, "magnetic_order": "antiferromagnetic"}, "notes_on_the_results": {"notes": ["The zone's boundary is listed only where a wave doubles the cell. The softest mode there has 63% of its kinetic energy on Se, 23% on Mn and 14% on Ge, and moves the atoms mostly along b.", "The forces are those of its calculated antiferromagnetic order at 0 K.", "The remaining notes are on the crystal's structure and ground state.", "Without a U, the gap in r²SCAN of a compound with moments on an open d shell can be several times too narrow."]}, "run_times": {"this_property": ["r²SCAN single point, 115 runs (spin-polarised): from 66 s (28 atoms, 96 k-points) to 8.4 min (56 atoms, 48 k-points) on 16 vCPUs (AMD EPYC), summing to 8.7 h.", "PBEsol+U single point (28 atoms, 18 k-points, spin-polarised): 19 s on 4 vCPUs (AMD EPYC).", "PBEsol+U single point, 2 runs (28 atoms, spin-polarised): 27 s (64 k-points) and 37 s (72 k-points) on 16 vCPUs (AMD EPYC).", "PBEsol+U relaxation (28 atoms, 36 k-points, spin-polarised, 5 steps): 31 s on 16 vCPUs (AMD EPYC).", "PBEsol+U single point with band energies, 3 runs (28 atoms, 72 k-points, spin-polarised): from 32 s (bands at 15 k-points) to 2.0 min (bands at 94 k-points) on 16 vCPUs (AMD EPYC), summing to 3.1 min.", "PBEsol+U DFPT permittivity and Born charges with their ground state (28 atoms, 72 k-points, further k-points of its own for the field's response, spin-polarised): 16 min on 16 vCPUs (AMD EPYC).", "phonopy, phonon spectrum and thermal properties from given force constants (28 atoms): 5 s on 4 vCPUs (AMD EPYC).", "phonopy, phonon density of states from given force constants (28 atoms): 3 s on 4 vCPUs (AMD EPYC).", "phonopy, phonon dispersion from given force constants (28 atoms): 2 s on 4 vCPUs (AMD EPYC).", "Together these used 144 vCPU-hours."]}}